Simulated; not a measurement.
{"formula": "C5H9N5S", "space_group": "P2_1/c", "property": "Bader charges", "method": {"name": "r²SCAN+rVV10, with Bader's analysis of the density", "program": "our DFT code", "known_error": "In our tests on over 100 crystals, our DFT code's and VASP's mean charges of an element differed by 0.01 e in the median, and by about 0.3 e at most, in perchlorates, where our DFT code's match a calculation with all the electrons."}, "notes": ["Sites are numbered by element in the order of the structure's list, and are given only where an element's atoms differ by 0.05 e or more.", "A Bader charge is not an oxidation state: in a salt it's usually smaller, and in an alloy it also counts how the atoms share the space.", "Our own script averages the atoms' charges, and gives any maximum of the density on a bond between two like atoms of a non-metal or metalloid to those atoms.", "The remaining notes are on the crystal's structure and ground state.", "In a crystal of molecules, the gap in r²SCAN+rVV10 was typically 35 to 45% narrower than by G₀W₀ in our tests."], "structure": {"cell": {"a": 7.727, "b": 8.793, "c": 12.399, "beta": 123.71}, "sites": [["C", "4e", 0.0233, 0.2347, 0.0248], ["C", "4e", 0.0281, 0.5596, 0.3628], ["C", "4e", 0.1911, 0.7458, 0.0611], ["C", "4e", 0.3177, 0.6634, 0.5381], ["C", "4e", 0.3409, 0.56, 0.8404], ["H", "4e", 0.1114, 0.129, 0.4301], ["H", "4e", 0.2298, 0.6595, 0.2257], ["H", "4e", 0.2601, 0.534, 0.1399], ["H", "4e", 0.304, 0.2332, 0.557], ["H", "4e", 0.3756, 0.5767, 0.7673], ["H", "4e", 0.4025, 0.0491, 0.3876], ["H", "4e", 0.4068, 0.6513, 0.9117], ["H", "4e", 0.3899, 0.0918, 0.8981], ["H", "4e", 0.4049, 0.2355, 0.8041], ["N", "4e", 0.1072, 0.1362, 0.1254], ["N", "4e", 0.1639, 0.182, 0.5156], ["N", "4e", 0.2348, 0.5663, 0.4364], ["N", "4e", 0.2859, 0.6448, 0.169], ["N", "4e", 0.4731, 0.1723, 0.8861], ["S", "4e", 0.065, 0.5703, 0.7667]], "relaxed_in": "r²SCAN+rVV10", "starting_structure": "a measured one from the Crystallography Open Database"}, "values": {"mean_charges_e": {"C": 0.7, "H": 0.31, "N": -1.28, "S": 0.06}, "charges_of_unlike_sites_e": {"C1": 1.02, "C2": 1.11, "C3": 0.43, "C4": 1.07, "C5": -0.14, "H1": 0.44, "H2": 0.38, "H3": 0.41, "H4": 0.43, "H5": 0.09, "H6": 0.06, "H7": 0.05, "H8": 0.49, "H9": 0.47, "N1": -1.31, "N2": -1.25, "N3": -1.32, "N4": -1.16, "N5": -1.33}, "mean_basin_volumes_Å3": {"C": 7.3, "H": 4.1, "N": 15.6, "S": 23.5}}, "ground_state": {"method": "r²SCAN+rVV10", "program": "our DFT code", "energy_above_hull_meV_per_atom": 107, "magnetic_order": "none"}, "run_times": {"this_property": ["Our DFT code, r²SCAN+rVV10 single point with Bader charges (80 atoms, 60 k-points): 29 s on 16 vCPUs (AMD EPYC)."]}}